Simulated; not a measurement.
{"subject": "Diffusion of one Co adatom on Mo(110)", "series": ["Adatoms on Mo(110), in which the adatom changes", "Co adatoms on metals' bcc (110) faces, in which the substrate's metal changes"], "substrate": "The cell has Mo₆₄ and one adatom, in 10.89 × 10.89 Å at 109°, and is 22.2 Å high. It was cut from the bcc crystal (a = 3.143 Å in r²SCAN+rVV10), with close-packed rows along x, and its lowest 32 atoms are held. The clean slab was relaxed in each semilocal method, also from one random shake, which found nothing lower by over 0.02 eV. No other reconstruction was tried, whatever the real face does.", "method": {"r²SCAN+rVV10": "Plane-wave PAW in the DFT code, with a cutoff of 510 eV (the middle of a smooth one), 3 × 3 k-points centred on Γ, Gaussian smearing of 0.15 eV extrapolated to zero, and a dipole correction. Spin is collinear, with a free moment. Each site and saddle is converged to 0.03 eV/Å on DFT's own forces, and each saddle's DFT curvature along its path is negative or nearly zero, unless a doubt says otherwise. Forces had an SCF tolerance of 1e-6 eV an atom, which is looser than the default. Each energy had the default, and the program's search for lower electronic states.", "PBEsol": "Converged in the same way at its own lattice constant (-0.4%), with a cutoff of 420 eV. Its points began at r²SCAN+rVV10's, and it had no search of its own for other sites or paths.", "RPBE": "Converged in the same way at its own lattice constant (+1.0%), with a cutoff of 420 eV. Its points began at r²SCAN+rVV10's, and it had no search of its own for other sites or paths.", "search": "The learned potential PET-OMat-S v1.0.0, corrected to this case's 12 r²SCAN+rVV10 points, proposed the structures. From 6 unlike places it found 1 site and traced 2 paths between sites, and 1 exchange with one surface atom, of which DFT followed the lowest if it came within about 0.6 eV of the hops. Every energy here is DFT's, but which sites a saddle joins, and the stability of each point in other directions, rest on that corrected potential. An exchange that DFT didn't follow can still end far below the adatom's lowest site.", "left_out": "The energies have no zero-point or thermal part, and no spin–orbit coupling. The cell is neutral, and the surface has no defects but those named."}, "known_errors": ["Against 87 measured barriers on flat faces, mostly of metals, r²SCAN+rVV10's median error is 26% (0.08 eV), more often too high than too low, which misses our mark of 20%. Between cases that share an adatom or a substrate and differ by over 0.1 eV, it has the right order in 169 of 186 pairs, with a mean error of 47% of the mean difference. The measurements have errors too, and those of different laboratories sometimes differ severalfold. On the 67 that all three have, the median errors are 25% in r²SCAN+rVV10, 26% in PBEsol and 19% in RPBE.", "Against 26 measured adsorption energies of metal atoms, nearly all on metals, r²SCAN+rVV10's median error is 26% (0.53 eV; always guessing the measured median gives 15%), and it binds too strongly in 21. That misses our mark of 10%.", "A harder search from other starts, begun on another potential, was made for 24 random cases of this sort. It changed none of 31 barriers by over 0.03 eV, and 2 more had a value in only one of the searches. Rearranged structures are only met by chance, and it met one over 0.1 eV below the usual search's lowest in 1 of those cases. In one its lowest site was 1.6 eV (20%) higher.", "In 15 random cases on flat metals, two more layers with a finer k-mesh and more vacuum changed barriers by a mean of 0.01 eV (2% of their mean size) and at most 0.03 eV, and adsorption energies by a mean of 0.04 eV (1% or less of their mean size) and at most 0.14 eV. In 1 case the larger cell gave no barrier. In one more the two cells' lowest sites were unlike structures, 2.8 eV apart.", "In 11 random cases on flat metals, a wider cell changed barriers by a mean of 0.01 eV (3% of their mean size) and at most 0.07 eV, and adsorption energies by a mean of 0.04 eV (1% of their mean size) and at most 0.11 eV. In one more the two cells' lowest sites were unlike structures, 1.1 eV apart."], "meanings": "An adsorption energy is from the clean slab and the free atom, and is negative where the atom binds. A barrier for hopping is the highest saddle on the lowest route that was found from the adatom's lowest site to a copy of it, less that site's energy. A structure counts as rearranged, and not as a site, if an atom of the slab has left its place, or if the adatom lies over 2 Å below where it would touch the slab from above (by covalent radii).", "energies_eV": {"barrier for hopping, in the easiest direction": {"r²SCAN+rVV10": 0.387, "PBEsol": 0.538, "RPBE": 0.442}, "adsorption energy": {"r²SCAN+rVV10": -4.222, "PBEsol": -5.231, "RPBE": -3.942}}, "agreement_between_methods": ["The barrier for hopping spans 0.151 eV among these 3 methods, or 33% of their mean size.", "The adsorption energy spans 1.289 eV among these 3 methods, or 29% of their mean size.", "They agree on the sign of each energy that more than one of them gives."], "rates_per_second": {"about": "At 25, 100, 250 and 400 °C, for crossing one copy of that saddle from the site that its barrier counts from, by transition-state theory with no tunnelling or recrossing. Every method takes r²SCAN+rVV10's prefactors, which treat the adatom alone, on a held slab, as a quantum harmonic oscillator. The prefactors haven't been checked against measurements, and an error of 0.1 eV in a barrier changes a rate 49-fold at 25 °C and 5.6-fold at 400 °C.", "hopping, in the easiest direction": {"prefactor": "2.6e12, 2.6e12, 2.6e12, 2.6e12 (from vibrations of 1.9, 4.2 and 5.7 THz at the site, and 3.6 and 5.0 THz across the saddle)", "r²SCAN+rVV10": "7.5e5, 1.5e7, 4.8e8, 3.2e9", "PBEsol": "2.1e3, 1.4e5, 1.7e7, 2.4e8", "RPBE": "8.8e4, 2.8e6, 1.4e8, 1.3e9", "fastest_over_slowest": "3.6e2, 1.1e2, 28, 14"}}, "routes_in_r²SCAN+rVV10": {"barrier for hopping, in the easiest direction": "Routes of this height span the whole plane. On the corrected potential one of them has 1 move, of 2.7 Å, and advances by (0.9, -2.6) Å."}, "sites_and_saddles_in_r²SCAN+rVV10": {"lowest site": {"place": "a long bridge (the lattice's own site)", "nearest_neighbours_A": "2 Mo at 2.39, 2 Mo at 2.78", "height_over_the_clean_slab's_outermost_atom_A": 1.77, "most_displaced_atom_of_the_slab": "Mo, by 0.07 Å", "adatom's_Bader_charge_e": -0.27, "adatom's_Hirshfeld_moment_muB": 1.98, "cell's_moment_muB": 1.81, "change_in_the_work_function_eV": -0.21, "atoms_around_the_adatom_A": "Co 0.00 0.00 0.00; Mo -0.93 -1.32 -1.76; Mo 0.93 1.32 -1.76; Mo -1.79 1.26 -1.71; Mo 1.79 -1.26 -1.71; Mo 0.00 0.00 -3.91"}, "saddle of the hop": {"energy_over_the_lowest_site_eV": 0.387, "place": "a short bridge", "nearest_neighbours_A": "2 Mo at 2.40", "height_over_the_clean_slab's_outermost_atom_A": 1.92, "most_displaced_atom_of_the_slab": "Mo, by 0.07 Å", "adatom's_Bader_charge_e": -0.16, "adatom's_Hirshfeld_moment_muB": 2.02, "cell's_moment_muB": 2.0, "change_in_the_work_function_eV": -0.29, "adatom's_rough_share_of_the_motion_along_the_path": 0.98, "atoms_around_the_adatom_A": "Co 0.00 0.00 0.00; Mo -1.43 0.01 -1.93; Mo 1.43 0.00 -1.93; Mo -0.43 -2.52 -1.87; Mo 0.44 2.53 -1.87; Mo 2.28 -2.57 -1.89; Mo -2.27 2.57 -1.89"}}, "clean_surface": {"work_function_eV": {"r²SCAN+rVV10": 4.75, "PBEsol": 4.72, "RPBE": 4.43}, "top_layer's_d_band_centre_from_the_Fermi_level_eV": {"r²SCAN+rVV10": {"Mo": -0.22}}}, "free_atom": {"moment_muB": {"r²SCAN+rVV10": 3.0, "PBEsol": 3.0, "RPBE": 3.0}}, "notes_on_the_results": {"doubts": ["The methods give the adatom unlike spins at its lowest site, with 2.0 μB in r²SCAN+rVV10, 0.5 μB in PBEsol and 1.3 μB in RPBE."]}, "run_times": ["r²SCAN+rVV10 relaxation of a bulk metal in the DFT code (1 atoms): 9 s on 8 vCPUs (AMD EPYC).", "r²SCAN+rVV10 relaxation of a clean slab (64 atoms): 388 s on 16 vCPUs (AMD EPYC).", "search for sites and paths on the learned potential PET-OMat-S v1.0.0 (65 atoms): 49 s on 8 vCPUs (Intel Xeon).", "r²SCAN+rVV10 single points that steer the search in the DFT code, 3 runs (65 atoms): 257 to 440 s each on 16 vCPUs (AMD EPYC, Intel Xeon).", "search for sites and paths on the learned potential PET-OMat-S v1.0.0, corrected to the DFT points so far, 2 runs (65 atoms): 94 to 120 s each on 8 vCPUs (AMD EPYC, Intel Xeon).", "r²SCAN+rVV10 points that settle a minimum, and its search for lower states, in the DFT code (65 atoms): 1,044 s on 16 vCPUs (Intel Xeon 6975P-C).", "r²SCAN+rVV10 points that settle a saddle, and its search for lower states, in the DFT code (65 atoms): 2,983 s on 16 vCPUs (Intel Xeon).", "r²SCAN+rVV10 single point of a clean slab, with the search for lower states, in the DFT code (64 atoms): 464 s on 16 vCPUs (AMD EPYC).", "r²SCAN+rVV10 states of a free atom in the DFT code (1 atoms): 152 s on 8 vCPUs (AMD EPYC).", "r²SCAN+rVV10 single points for the adatom's vibrations in the DFT code, 2 runs (65 atoms): 1,048 to 1,622 s each on 16 vCPUs (AMD EPYC, Intel Xeon).", "PBEsol relaxation of a bulk metal in the DFT code (1 atoms): 7 s on 8 vCPUs (AMD EPYC).", "PBEsol relaxation of a clean slab, 2 runs (64 atoms): 19 to 195 s each on 16 vCPUs (AMD EPYC).", "PBEsol single point of a clean slab, with the search for lower states, in the DFT code (64 atoms): 199 s on 16 vCPUs (AMD EPYC).", "PBEsol states of a free atom in the DFT code (1 atoms): 26 s on 8 vCPUs (AMD EPYC).", "PBEsol points that settle a minimum, and its search for lower states, in the DFT code (65 atoms): 1,145 s on 16 vCPUs (Intel Xeon).", "PBEsol points that settle a saddle, and its search for lower states, in the DFT code (65 atoms): 764 s on 16 vCPUs (Intel Xeon).", "RPBE relaxation of a bulk metal in the DFT code (1 atoms): 7 s on 8 vCPUs (AMD EPYC).", "RPBE relaxation of a clean slab, 2 runs (64 atoms): 21 to 323 s each on 16 vCPUs (AMD EPYC).", "RPBE single point of a clean slab, with the search for lower states, in the DFT code (64 atoms): 215 s on 16 vCPUs (AMD EPYC).", "RPBE states of a free atom in the DFT code (1 atoms): 30 s on 8 vCPUs (AMD EPYC).", "RPBE points that settle a minimum, and its search for lower states, in the DFT code (65 atoms): 335 s on 16 vCPUs (AMD EPYC).", "RPBE points that settle a saddle, and its search for lower states, in the DFT code (65 atoms): 586 s on 16 vCPUs (Intel Xeon 6975P-C)."]}